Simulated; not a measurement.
{"formula": "IrS2", "space_group": "Pnma", "property": "relaxed structure and ground state", "method": {"name": "r²SCAN0", "program": "dft", "in_general": "The crystal is relaxed with density functional theory in a plane-wave PAW code, using r²SCAN0, a hybrid of r²SCAN with a quarter of exact exchange, with spin. DFT starts from a learned potential's guess (PET-MAD or PET-OMat) where that lies near the starting structure, and from the starting structure too where the guess goes far. A few collinear magnetic orders are tried wherever a moment survives, and the relaxation keeps the starting symmetry unless such an order lowers it. All this is at 0 K, for perfectly ordered crystals, without zero-point energy, spin–orbit coupling, a Hubbard U or long-range dispersion forces. Here r²SCAN relaxes each crystal first and searches its magnetic orders. r²SCAN0 then relaxes it again on a coarser k-mesh, and its energy is corrected to the usual mesh by the change that r²SCAN shows between the two. In HSE06, where we tested it, that leaves an error of about 2 meV per atom in an insulator, and up to 20 in a metal. Where both functionals give a crystal no moments and a gap of over 0.15 eV, and r²SCAN shows that the coarser mesh displaces its structure, that is corrected in the same way.", "caveats": ["Here k is in the reciprocal axes of the conventional cell. r²SCAN0 is meant for wide gaps. In our tests, those that it put under 5 eV were 0.8 eV too wide on average."]}, "values": {"volume_Å3_per_atom": 16.42, "density_g_per_cm3": 8.64, "formation_energy_eV_per_atom": -0.648, "band_gap_eV": 2.21, "least_direct_gap_eV": 2.3, "magnetic_order": "none"}, "structure": {"cell": {"a": 19.724, "b": 3.558, "c": 5.615}, "sites": [["Ir", "4c", 0.0771, 0.25, 0.075], ["Ir", "4c", 0.3033, 0.25, 0.0555], ["S", "4c", 0.124, 0.25, 0.4556], ["S", "4c", 0.2657, 0.25, 0.671], ["S", "4c", 0.3567, 0.25, 0.4391], ["S", "4c", 0.4912, 0.25, 0.7226]], "relaxed_in": "r²SCAN0", "starting_structure": "a measured one from the Crystallography Open Database", "before_relaxation": {"space_group": "Pnma", "cell": {"a": 19.791, "b": 3.567, "c": 5.624}, "sites": [["Ir", "4c", 0.0769, 0.25, 0.076], ["Ir", "4c", 0.3038, 0.25, 0.0599], ["S", "4c", 0.1247, 0.25, 0.4531], ["S", "4c", 0.2631, 0.25, 0.672], ["S", "4c", 0.3585, 0.25, 0.4388], ["S", "4c", 0.4908, 0.25, 0.727]]}}, "measured": ["Measured at an unlisted temperature: a = 19.791 Å, b = 3.567 Å and c = 5.624 Å (Jobic et al., Journal of Solid State Chemistry 89, 315, 1990; COD 1538595). The relaxed volume is 0.8% smaller. In the measured cell, the relaxed fractional coordinates put every atom within 0.06 Å of its measured place. One S atom's nearest S in the measured crystal lies at 2.30 Å, and in the relaxed one those two lie 2.22 Å apart. Either the calculation or the measurement may be at fault, since published coordinates are often much less sure than the cell."], "notes_on_the_results": {"notes": ["Relaxed IrS₂: space group Pnma, 24 atoms in the primitive cell, 16.42 Å³ per atom, 8.64 g/cm³", "Neighbours: Ir1 has 6 S (3 at 2.33 and 3 at 2.38 Å) [IrS₆ octahedron, angles 81 to 100°]. Ir2 has 6 S at 2.28 to 2.40 Å [IrS₆ octahedron, angles 81 to 99°]. S1 has 3 Ir (1 at 2.33 and 2 at 2.35 Å). S2 has 1 S at 2.22 Å and 3 Ir (1 at 2.28 and 2 at 2.33 Å). S3 has 1 S at 2.22 Å and 3 Ir (2 at 2.33 and 1 at 2.40 Å). S4 has 3 Ir at 2.38 Å. The shortest Ir–Ir distance is 3.56 Å.", "Formation energy: −0.648 eV per atom, from fcc Ir (space group Fm-3m) and orthorhombic S₈ (space group Fddd).", "Magnetism: no moments. No lower state with moments came from a search in r²SCAN, or from a start with high spins in r²SCAN0.", "r²SCAN had relaxed the crystal to 16.83 Å³ per atom.", "Band gap (r²SCAN0): 2.21 eV, indirect, from a point near k = (0.06, 0.16, 0.18) to a point near k = (0, 0, 0.08). The least direct gap is 2.30 eV, at Γ. On this structure r²SCAN's gap is 0.87 eV, and its least direct gap is 1.02 eV. Here k is in the reciprocal axes of the conventional cell. r²SCAN0 is meant for wide gaps. In our tests, those that it put under 5 eV were 0.8 eV too wide on average."]}, "run_times": {"this_calculation": ["r²SCAN single point, 2 runs (24 atoms, 24 k-points): 14 s and 72 s (spin-polarised) on 4 vCPUs (Intel Xeon).", "r²SCAN single point, 3 runs (24 atoms): from 9 s (128 k-points) to 16 s (96 k-points) on 16 vCPUs, summing to 36 s.", "r²SCAN relaxation (24 atoms, 48 k-points, 10 steps): 75 s on 16 vCPUs (AMD EPYC).", "r²SCAN0 single point, 4 runs (24 atoms, 24 k-points): from 1.7 min to 4.7 min (spin-polarised) on 16 vCPUs, summing to 15 min.", "r²SCAN0 single point (24 atoms, 50 k-points): 2.0 min on 32 vCPUs (AMD EPYC).", "PBEsol+U single point (24 atoms, 12 k-points, spin-polarised): 36 s on 4 vCPUs (Intel Xeon).", "r²SCAN0 relaxation (24 atoms, 24 k-points, 8 steps): 11 min on 16 vCPUs (AMD EPYC).", "r²SCAN single point with band energies, 3 runs (24 atoms, 60 k-points): from 10 s (bands at 25 k-points) to 17 s (bands at 83 k-points) on 16 vCPUs (AMD EPYC), summing to 39 s.", "r²SCAN0 single point with band energies (24 atoms, 50 k-points, bands at 7 k-points): 3.1 min on 32 vCPUs (AMD EPYC).", "Together these used 10 vCPU-hours."]}}